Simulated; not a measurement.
{"formula": "Hg2CdZnS4", "space_group": "I-42m", "property": "point defect", "of": {"defect": "Al on Zn's site"}, "method": {"name": "r²SCAN supercell at one k-point, searched from several starting structures in PBEsol, corrected for its size, and set against HSE06's band edges", "program": "VASP 6.6.1, with our DFT code for the band edges and the permittivity, and pydefect 0.10.1 for the correction"}, "notes": ["Charges from +1 to −1 were calculated, in a supercell of 48 atoms whose images lie 10.8 Å apart. There, at one mean-value k-point, away from Γ, VASP relaxed ten defect structures with PBEsol, and then, with r²SCAN, the best at each charge that the defect held. A relaxation stops, often at its first step in the second functional, once it is predicted to gain under 4 meV more in the first or 8 meV in the second, and that gain is counted. One that runs out of steps may have up to 50 meV left. The size correction (after Kumagai and Oba) uses a static permittivity of 12.9 to 16.5 by axis.", "Only the nearest neighbours are listed, so longer bonds may be left out."], "caution": "Some of these results are doubtful; see the notes after them.", "values": {"host_band_gap_eV": 1.37, "stable_charges": [1, 0], "transition_levels": [{"charges": "+1/0", "above_valence_band_eV": 1.36, "below_conduction_band_eV": 0.01, "kind": "shallow donor"}], "formation_energy_with_fermi_level_at_valence_band_top_eV": {"+1": -1.22, "0": 0.14}, "formation_energy_with_fermi_level_in_mid_gap_eV": -0.53, "growth_for_these_energies": {"favours_the_defect": "most", "chemical_potentials_from_elements_at_0_K_eV": {"Al": -2.53, "Zn": -1.48}, "in_equilibrium_with": ["the phases into which the crystal would decompose, in its place", "elemental Hg", "solid CdS from the Materials Project", "solid HgS from the Materials Project", "solid ZnS from the Materials Project", "solid CdAl₂S₄ from the Materials Project"]}}, "structure": {"cell": {"a": 5.783, "c": 11.514}, "sites": [["Hg", "4d", 0, 0.5, 0.25], ["Cd", "2a", 0, 0, 0], ["Zn", "2b", 0, 0, 0.5], ["S", "8i", 0.2349, 0.2349, 0.3835]], "relaxed_in": "r²SCAN", "starting_structure": "a calculated one from the Alexandria database"}, "ground_state": {"method": "r²SCAN", "program": "our DFT code", "energy_above_hull_meV_per_atom": 24, "magnetic_order": "none"}, "repeats": [{"of": "the study of a defect", "report": ["With r²SCAN, our DFT code recomputed the charge states that are stable or nearly so, on VASP's structures, with its own PAW files and elemental energies. The conditions of growth, the permittivity and HSE06's shift of the band edges weren't recomputed. Our DFT code's orbitals weren't examined, so VASP's runs decide which states count, and which of them move with a band edge. VASP's values are in brackets. Counting from the valence-band top, it has (+1/0) shallow, under 0.01 eV from the conduction-band bottom by a hydrogen-like model (shallow, under 0.01 eV from the conduction-band bottom by a hydrogen-like model). The defect's formation energy in mid-gap is −0.52 eV (−0.53 eV). A shallow level comes from our DFT code's own mass, but the search for a deeper state wasn't repeated.", "VASP finds no acceptor level, and the states that our DFT code repeated give none. A shallow level is a hydrogen-like estimate from our DFT code's own mass, and the search for a deeper state wasn't repeated."], "run_times": {"this_calculation": ["Our DFT code, r²SCAN single point, 2 runs (48 atoms, 1 k-point): 13 s and 18 s (charged cell) on 4 vCPUs (AMD EPYC).", "pydefect, finite-size charge corrections: 2 s on 4 vCPUs (AMD EPYC).", "Our DFT code, r²SCAN single point with band energies (8 atoms, 5×5×5 k-mesh, bands at 26 k-points): 11 s on 4 vCPUs (AMD EPYC).", "Together these used 2.9 vCPU-minutes."]}}], "notes_on_the_results": {"notes": ["Aligned by the mean electrostatic potential, HSE06's valence-band top lies 0.37 eV below r²SCAN's, and its conduction-band bottom 0.24 eV above r²SCAN's, whose gap is 0.76 eV with the supercell's settings. These values leave out spin–orbit coupling, which hardly changes the ground state's gap. Unless it is said below, a deep level stays put while those edges move, so its depth changes by that edge's shift.", "The level (+1/0) is shallow: no deeper state of its electron was found by a search that began in PBEsol, and a hydrogen-like model with a calculated band mass of 0.12 free-electron masses binds it by under 0.01 eV.", "At a charge of +1, it has 4 S at 2.29 Å, where Zn had 4 S at 2.34 Å.", "These energies put the crystal 24 meV per atom above its competing phases of other formulas, which is within the functional's error, so it is taken as level with them, which narrows the chemical potentials' range or fixes them.", "At a charge of −1 the extra electrons spread widely from each of the search's usual starting structures that settled in PBEsol, whose conduction band lies too low. So four distorted starting structures were relaxed again at a k-point where that band lies 0.68 eV higher. None gave a settled structure with those electrons localised in the gap. A DX centre isn't ruled out.", "With the Fermi level less than 1.22 eV above the valence-band top its energy is below zero, so it would form until it had pushed the Fermi level back.", "The remaining notes are on the crystal's structure and ground state.", "Without spin–orbit coupling, a narrow gap in r²SCAN of a compound of Sb, Te, Hg or Tl can be too wide as well as too narrow."], "on_the_method": {"known_error": "Twenty donors' levels were 0.15 eV from measured ones on average, but the seven deeper than 0.1 eV were 0.4 off and the worst 1.4; formation energies were 0.5 eV off for Schottky and Frenkel pairs, nearly all in halides, and a like calculation of neutral oxygen vacancies was 0.8 eV off."}}, "run_times": {"this_property": ["Our DFT code, HSE06 single point (8 atoms, 75 k-points): 32 s on 16 vCPUs (AMD EPYC).", "Our DFT code, r²SCAN single point with band energies (8 atoms, 5×5×5 k-mesh, bands at 4 k-points): 8 s on 4 vCPUs (AMD EPYC).", "Our DFT code, r²SCAN DFPT Γ-point phonons, permittivity and Born charges with their ground state (8 atoms, 200 k-points, further k-points of its own for the field's response): 52 s on 16 vCPUs (AMD EPYC).", "pydefect, finite-size charge corrections, 9 runs: 2 to 4 s each on 4 vCPUs (AMD EPYC), summing to 30 s.", "Its runs, timed or not, include those on the perfect crystal, and any on an element, but not those behind its hull of competing phases."]}}